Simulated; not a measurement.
{"fragment": "Ir(cod)Cp", "formula": "IrC13H17", "covered_by": "(Cp)*, 2 in the cell, or 1.2 a nm²", "abbreviations": {"cod": "1,5-cyclooctadiene, C8H12", "Cp": "cyclopentadienyl, C5H5"}, "face": "Ir(111)", "about": "Part of a network of reactions for the thermal atomic layer deposition of Ir on itself. The slab was cut from the crystal at rev-vdW-DF2's lattice (a = 3.859 Å), and is 11.1 Å thick, with its lowest 67% of atoms held. In rev-vdW-DF2's tests of this slab with Cl, CO and an adatom, a finer k-mesh than the energies' moved an energy of adsorption by up to 0.02 eV (1.0%), a wider cell (where the site was the same) by 0.05 eV (2.3%), and more held layers by 0.06 eV (2.9%), where the percentages are of those energies' mean size.", "method": "Plane-wave PAW DFT in our DFT code. rev-vdW-DF2 made the structures and vibrations, from starts that learned potentials proposed, and r²SCAN+rVV10, optB88-vdW and RPBE are single points on those structures. optB88-vdW is close kin to rev-vdW-DF2, so their agreement shows little. RPBE has no dispersion, so it binds large fragments too weakly, to the slab and to each other. A star marks what is adsorbed. Energies are electronic, with no zero-point energy unless they say so. PET-MAD ran with D3 dispersion. The slab is Ir150, with its lowest 100 atoms held, in a cell of 1.61 nm² by 32.5 Å, with a dipole correction. Its k-mesh is 2×2 shifted for structures and 3×3 shifted for energies, which are extrapolated from a Gaussian smearing of 0.2 eV. Each energy had a search for lower electronic states. rev-vdW-DF2's also tested for a magnet, and the other methods have spin only where it found one. In a bond or a structure the slab's atoms are marked (s) and the layer's (l), and z is from the slab's highest atom under the layer alone. Atoms count as bonded within 1.22 times the sum of their covalent radii plus 0.1 Å, and hollows of different stacking aren't told apart. Wavenumbers are with the slab held still, so by the reduced mass the stretch of a bond to one of its atoms is too low, by up to about half where that atom is much the lighter. The layer is held still too, so the stretch of a heavy atom's bond to one of its light atoms can be several times too low. The layer's copies are spectators, and whatever the equation names is added to them. Every structure has that same count, which stay whole on the slab but are arranged anew, and its energy is taken against the layer alone, as its own search arranged it, which needn't be the lowest way. What is added can squeeze the spectators into the rest of a small cell, which can cost more than on a wide face at this coverage. Only a metal atom that is added, bare or in a complex, may bond to spectators, and not if one of its ligands is their like. Any other bond to one counts as another species, and so as another step. Whether such a layer would form, or last at a process's temperature, isn't tested here.", "the_layer_alone_in_rev-vdW-DF2": {"copies_by_their_bonds": {"C to 1 Ir (×5)": 2}}, "known_errors": ["Against 9 binding energies of H, O and small molecules on Ru, Rh and Ir, derived from measurements, the mean absolute error was 0.33 eV (29% of the mean size) in rev-vdW-DF2, 0.49 (43%) in r²SCAN+rVV10, 0.33 (29%) in optB88-vdW and 0.29 (25%) in RPBE. In rev-vdW-DF2, all of them were too strong. RPBE's error is mostly that of NH₃ and two alkanes, which it binds too weakly or not at all. In rev-vdW-DF2, 7 differences between them of over 0.2 eV (0.61 on average) were 25% off, and 100% had the right sign. So rev-vdW-DF2 missed our pass mark (0.2 eV and 25%, with differences under 50% off and 85% right in sign). Trends between faces are barely tested. No measured case had a halogen, a precursor or a large ligand, or was on Mo or a compound.", "In all 26 whole reactions that were checked against tabulated enthalpies (of metal halides, carbonyls and RuO₄), all four methods put the way from the gaseous precursor to the film too far uphill, by a mean 1.6 to 1.9 eV a molecule (47% to 57% of the mean size). Their spread doesn't show this error, and how it's shared among the steps is unknown.", "That check is of clean faces. Among spectators only two values were checked, water's binding among O on Ru and CO's barrier to burning among O on Rh (with 0.44 of a layer, against the measured 0.5), and the mean absolute error was 0.18 eV (20% of the mean size) in rev-vdW-DF2, 0.33 (37%) in r²SCAN+rVV10, 0.18 (21%) in optB88-vdW and 0.27 (30%) in RPBE. These are too few for a pass.", "A lower arrangement may exist. A fragment that is no step's reactant has seldom had such a start.", "Of 161 random states and tops on covered faces, a search twice as long from another seed found one lower by over 0.1 eV for 29 (18%), by 1.12 eV at most, and only a higher one for 25. It found one for 1 of the 2 that had none.", "In 14 random cases with no spin in the narrower cells, VASP's r²SCAN+rVV10 gave the saddles' heights over their two ends within 0.008 eV of this program's on average (1.0% of their mean size), and 0.04 eV at worst."], "search": "The learned potential PET-MAD relaxed 56 starts, and then 32 changes to the lowest. The starts brought the free molecule down onto the layer or into a hole in it, or took its poses from the clean face, so a lower form may lie behind a barrier. Another learned potential relaxed the lowest again. DFT relaxed 5 of the proposed structures.", "reaction": "Ir(cod)Cp(g) → Ir(cod)(Cp)*", "its_energy_eV": {"covered": {"rev-vdW-DF2": -1.05, "r²SCAN+rVV10": -1.33, "optB88-vdW": -1.26, "RPBE": 0.59, "range": "1.92 eV, 182% of their mean size (0.28 eV without RPBE)", "signs": "differ, but only by RPBE's"}, "clean": {"rev-vdW-DF2": -1.22, "r²SCAN+rVV10": -1.56, "optB88-vdW": -1.28, "RPBE": 0.5}}, "rise_from_the_clean_face_eV": {"rev-vdW-DF2": 0.17, "r²SCAN+rVV10": 0.23, "optB88-vdW": 0.03, "RPBE": 0.09, "range": "0.20 eV, 154% of their mean size (0.20 eV without RPBE)", "signs": "too near zero to tell"}, "in_rev-vdW-DF2": {"bonded": "no bond to the slab", "bonded_on_the_clean_face": "C to 1 Ir", "bonds_to_the_slab_Å": "none, and the nearest contact is 2.18 Å", "own_bonds_Å": {"Ir1–C2": 2.12, "Ir1–C4": 2.11, "C2–C4": 1.44, "C4–C6": 1.52, "C6–C9": 1.53, "Ir1–C12": 2.12, "C9–C12": 1.52, "Ir1–C14": 2.12, "C12–C14": 1.45, "C14–C16": 1.53, "C2–C19": 1.51, "C16–C19": 1.54, "Ir1–C22": 2.32, "Ir1–C24": 2.28, "C22–C24": 1.44, "Ir1–C26": 2.25, "C24–C26": 1.43, "Ir1–C28": 2.2, "C26–C28": 1.44, "Ir1–C30": 2.28, "C22–C30": 1.42, "C28–C30": 1.44}, "bader_charge_e": 0.05, "bader_charges_e": {"Ir1": 0.55, "C2": -0.1, "C4": -0.12, "C6": 0.04, "C9": 0.06, "C12": -0.09, "C14": -0.09, "C16": 0.05, "C19": 0.05, "C22": -0.09, "C24": -0.11, "C26": -0.09, "C28": -0.12, "C30": -0.09}, "work_function_eV": {"the_layer_alone": 4.5, "with_it": 4.16}, "wavenumbers_cm-1": "21 30 40 41 51 67 92 102 135 171 192 263 275 292 312 323 339 396 421 490 506 541 569 578 619 687 697 771 774 785 795 807 812 817 827 838 865 872 879 892 895 922 957 977 980 984 991 994 1033 1038 1053 1066 1096 1113 1137 1159 1176 1205 1213 1236 1259 1272 1285 1301 1309 1324 1336 1339 1384 1388 1401 1409 1422 1426 1432 1460 2578 2825 2878 2882 2896 2934 2940 2946 2957 2976 2991 3012 3093 3101 3126 3144 3152", "to_the_nearest_spectators_Å": ["H7–H(l) 2.10", "H7–H(l) 2.30"], "structure_Å": "Ir1 0.00 0.00 4.36; C2 0.54 1.52 2.99; H3 -0.23 1.62 2.20; C4 1.44 0.41 2.86; H5 1.25 -0.27 1.98; C6 2.89 0.47 3.31; H7 3.51 -0.08 2.58; H8 3.25 1.51 3.27; C9 3.04 -0.12 4.72; H10 3.24 -1.20 4.65; H11 3.90 0.32 5.26; C12 1.76 0.04 5.53; H13 1.69 -0.64 6.39; C14 1.06 1.30 5.66; H15 0.50 1.44 6.59; C16 1.55 2.60 5.03; H17 1.30 3.44 5.69; H18 2.65 2.59 4.97; C19 0.93 2.83 3.64; H20 0.02 3.44 3.74; H21 1.61 3.41 2.97; C22 -1.35 -1.70 3.56; H23 -1.15 -2.28 2.66; C24 -2.09 -0.47 3.59; H25 -2.52 0.02 2.71; C26 -2.17 -0.02 4.94; H27 -2.70 0.85 5.30; C28 -1.42 -0.96 5.74; H29 -1.31 -0.91 6.82; C30 -0.95 -2.01 4.88; H31 -0.38 -2.88 5.19; H(l) 4.07 -2.11 2.48; H(l) 5.65 0.75 2.49"}, "notes": ["Ir(cod)(Cp)* is bound differently on the clean face (C to 1 Ir), so the two faces' values are of unlike states."], "run_times": ["a search for a fragment's layers with the learned potential PET-MAD (230 atoms): 4,885 s on 16 vCPUs (AMD EPYC).", "anneals by molecular dynamics, and relaxations with a learned potential, and not DFT (170 atoms): 148 s on one shared H100.", "relaxations with a learned potential, and not DFT, 2 runs (170 to 201 atoms): 1 to 2 s each on one shared H100.", "rev-vdW-DF2 relaxation of a slab in our DFT code, 9 runs (170 to 201 atoms): 290 to 2,134 s each on 16 vCPUs (AMD EPYC, Intel Xeon).", "a run of our DFT code that needed more memory, 2 runs (170 atoms): 323 to 1,014 s each on 16 vCPUs (AMD EPYC, Intel Xeon).", "rev-vdW-DF2 single point on a slab in our DFT code, with a search for lower electronic states, 3 runs (170 to 201 atoms): 1,122 to 1,279 s each on 32 vCPUs (AMD EPYC, Intel Xeon).", "a search for a fragment's poses with the learned potential PET-MAD (181 atoms): 1,373 s on 16 vCPUs (AMD EPYC).", "a search for a fragment's poses among spectators with the learned potential PET-MAD (201 atoms): 963 s on 16 vCPUs (AMD EPYC).", "r²SCAN+rVV10 single point on a slab in our DFT code, with a search for lower electronic states (170 atoms): 931 s on 16 vCPUs (AMD EPYC).", "optB88-vdW single point on a slab in our DFT code, with a search for lower electronic states (170 atoms): 961 s on 16 vCPUs (Intel Xeon).", "RPBE single point on a slab in our DFT code, with a search for lower electronic states (170 atoms): 329 s on 16 vCPUs (AMD EPYC).", "rev-vdW-DF2 single point on a slab in our DFT code, with a search for lower electronic states (170 atoms): 153 s on 16 vCPUs (AMD EPYC).", "rev-vdW-DF2 force constants of an adsorbate by finite differences in our DFT code, 6 runs (201 atoms): 1,820 to 5,149 s each on 16 vCPUs (AMD EPYC, Intel Xeon).", "r²SCAN+rVV10 single point on a slab in our DFT code, with a search for lower electronic states (201 atoms): 663 s on 32 vCPUs (Intel Xeon).", "optB88-vdW single point on a slab in our DFT code, with a search for lower electronic states (201 atoms): 181 s on 32 vCPUs (AMD EPYC).", "RPBE single point on a slab in our DFT code, with a search for lower electronic states (201 atoms): 112 s on 32 vCPUs (AMD EPYC)."]}